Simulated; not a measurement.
{"material": "amorphous Sc₅₀Ta₅₀ oxide", "nominal_atomic_percent": {"O": 66.67, "Sc": 16.67, "Ta": 16.67}, "how_its_cells_were_made": "The learned potential PET-MAD-S 1.6 cooled 6 melts of about 102 atoms (starting temperature 4100 to 4400 K) at 91 to 96 K/ps, with its pressure corrected to DFT's, to 45% of their starting temperature, and then to 300 K in a few ps. VASP, in r²SCAN+rVV10 without spin, then relaxed each glass's atoms and volume at 0 K. Springs kept the hot anions from pairing. So fast a quench leaves more disorder than a real glass has, and the composition may really crystallise or unmix.", "cells": 6, "density": {"method": "The volume that VASP's r²SCAN+rVV10 gave after the learned potential's quench.", "known_error": "It was 4% from the measured density (root mean square) in 45 oxide glasses and dense films.", "g_per_cm3": 6.59}, "thermal_conductivity": {"method": "Calculated by the harmonic theory of Allen and Feldman, in r²SCAN+rVV10 without spin, by our plane-wave PAW DFT code. That relaxed each cell's atoms again at its volume, to 0.003 eV/Å, and found its force constants by perturbation theory, at 500 eV and Γ. They were interpolated to 4×4×4 wavevectors, with the long-ranged forces of the Born charges. A mode's diffusivity sums its couplings to the others by the heat flux, and we gave that sum's delta function a Gaussian's standard deviation of 1.1 to 1.2 meV, which is four spacings of the lower half of the modes. The modes have Bose–Einstein statistics, and the structure is frozen at every temperature. Anharmonicity, the long free paths of sound waves, any electrons' heat and a film's interfaces are left out.", "known_error": "It usually reads low, and it failed its check on films. For about 55 bulk oxide glasses at room temperature, it gave a median 0.8 of the measured value, and 0.65 to 1.1 for eight in ten. About a quarter of those were measured as diffusivities, which we multiplied by our own heat capacities. For 19 oxide and nitride films the median was 0.8 too, but that range was 0.5 to 1.6, and it predicted the changes between one laboratory's films no better than assuming none. In–Zn and In–Ga–Zn oxides read 0.45 to 0.75, and no oxide of Hf or Zr could be checked. Other temperatures are nearly unchecked, and the cold values can be much lower still, as Si₃N₄'s was at 100 K.", "numerical_tests": "In tests on three to fourteen oxide cells each, other k-points, a higher cutoff or HSE06 moved the value at 300 K by under 2%. Twice the atoms moved Al₂O₃'s by 2%, and SiO₂'s by −1 ± 8%. VASP's force constants, with our own sum, agreed within 3% in two cells.", "at_300_k_w_per_m_k": 0.904, "its_standard_error_over_the_cells": 0.01, "by_cell_at_300_k_w_per_m_k": {"1": 0.875, "2": 0.868, "3": 0.885, "4": 0.923, "5": 0.921, "6": 0.953}, "thermal_diffusivity_at_300_k_mm2_per_s": 0.358, "by_temperature_w_per_m_k": {"100 K": 0.413, "150 K": 0.599, "200 K": 0.736, "250 K": 0.834, "300 K": 0.904, "400 K": 0.992, "500 K": 1.04, "600 K": 1.07}}, "minimum_thermal_conductivity": {"method": "Cahill and Pohl's formula, for comparison, with the speeds of sound from Voigt's averages of VASP's r²SCAN+rVV10 elastic constants. For those a learned potential proposed how the ions follow a strain.", "known_error": "For about 75 oxides and nitrides, the value at 300 K was a median 1.0 times the measured one, and 0.7 to 1.6 for eight in ten. Such cells' Young's moduli average about a fifth under the measured ones, so the speeds are probably a tenth low.", "longitudinal_and_transverse_speeds_km_per_s": [5.15, 2.69], "at_300_k_w_per_m_k": 0.98, "at_high_temperature_w_per_m_k": 1.1}, "thermodynamics": {"method": "Our harmonic sums over the same r²SCAN+rVV10 modes of our DFT code, at constant volume.", "known_error": "They weren't checked against measurements. They leave out anharmonicity, expansion, the glass transition and the configurational entropy.", "heat_capacity_j_per_g_k": {"100 K": 0.149, "150 K": 0.233, "200 K": 0.298, "250 K": 0.347, "300 K": 0.383, "400 K": 0.43, "500 K": 0.457, "600 K": 0.473}, "vibrational_entropy_at_300_k_j_per_k_and_mole_of_atoms": 18.8, "zero_point_energy_mev_per_atom": 71.2}, "vibrations": {"method": "Our sums over the same harmonic r²SCAN+rVV10 modes and Allen–Feldman diffusivities of our DFT code, with the cells pooled. A participation ratio is 1 where all atoms share a mode's energy equally.", "known_error": "They weren't checked against measurements. In four cells of various glasses, VASP's wavenumbers agreed within about 5 cm⁻¹ (root mean square). So small a cell describes the lowest band poorly, and overstates a localised mode's participation ratio.", "columns": ["per cent of the modes", "their mean diffusivity in mm²/s", "per cent of the conductivity at 300 K", "their mean participation ratio at Γ", "per cent of the infrared intensity at Γ, by the Born charges of every cell"], "by_wavenumber_per_cm": {"0 to 50": [1.5, 0.937, 5.2, 0.14, 0.1], "50 to 100": [6.5, 0.494, 11.9, 0.21, 0.8], "100 to 150": [7.9, 0.378, 10.9, 0.27, 1.3], "150 to 200": [8.3, 0.369, 10.9, 0.37, 3.2], "200 to 250": [8.5, 0.37, 10.8, 0.41, 5.3], "250 to 300": [8.6, 0.37, 10.4, 0.42, 9.8], "300 to 350": [8.4, 0.356, 9.2, 0.42, 11.6], "350 to 400": [8.0, 0.326, 7.5, 0.41, 11.7], "400 to 450": [7.2, 0.293, 5.7, 0.38, 11.2], "450 to 500": [6.5, 0.271, 4.4, 0.33, 10.4], "500 to 550": [5.3, 0.278, 3.4, 0.29, 8.0], "550 to 600": [4.7, 0.286, 2.8, 0.25, 6.6], "600 to 650": [4.3, 0.276, 2.2, 0.25, 5.7], "650 to 700": [4.0, 0.287, 1.9, 0.25, 6.1], "700 to 750": [2.6, 0.28, 1.1, 0.22, 2.9], "750 to 800": [2.3, 0.281, 0.9, 0.2, 2.0], "800 to 850": [2.2, 0.181, 0.5, 0.16, 1.3], "850 to 900": [1.8, 0.11, 0.2, 0.1, 1.1], "900 to 950": [1.1, 0.091, 0.1, 0.05, 1.0], "950 to 1000": [0.1, 0.022, 0.0, 0.04, 0.1]}}, "dielectric_response": {"method": "Perturbation theory in r²SCAN+rVV10 by our DFT code, on a shifted 2×2×2 mesh, with the ions' part from the harmonic modes at Γ. One soft mode can dominate that part in a cell, so these are medians over every cell.", "known_error": "These weren't themselves checked against measurements. In 356 oxide cells both constants were a median 2% above those of a method in VASP, whose static constant erred by about 25% against measured oxides. That one was 1.6 to 1.8 times too high for five of nine films with much La or Zr, and only 0.4 to 0.6 of the four highest measured constants, those of Nb₂O₅, SrTa₂O₆, LaLuO₃ and a bismuth borate.", "electronic_dielectric_constant": 4.55, "static_dielectric_constant": 21.0, "mean_born_charges_e": {"O": -2.47, "Sc": 3.97, "Ta": 5.88}}, "run_times": ["r²SCAN+rVV10 relaxation, perturbation theory with a field and Allen–Feldman sums in our DFT code, 6 runs (102 atoms): 379 to 698 s each on 16 vCPUs (AMD EPYC)."]}